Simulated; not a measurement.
{"fragment": "cyclo[CH2CH2CH2CHCH2CH2CHCH]", "formula": "C8H13", "face": "θ-CuAl₂(101)", "about": "Part of a network of reactions for the thermal atomic layer deposition of CuAl2 on itself. The slab was cut from the crystal at rev-vdW-DF2's lattice (a = 6.044, c = 4.870 Å), and is 6.3 Å thick, with its lowest 42% of atoms held and Al and Cu outermost. In rev-vdW-DF2 its surface energy is 20% above that of the lowest face that was tried, (001), at chemical potentials midway between those of the film's equilibria with its two neighbouring solids. In rev-vdW-DF2's tests of this slab with Cl, CO and an adatom, a finer k-mesh than the energies' moved an energy of adsorption by up to 0.03 eV (2.5%), a wider cell (where the site was the same) by 0.01 eV (1.1%), and more held layers by 0.11 eV (10.4%), where the percentages are of those energies' mean size. By rev-vdW-DF2's static energies this ending would take up more Al even at the film's Al-poor limit, so a lone fragment here binds to a face that would probably be partly covered. The film is taken to be this form of the crystal, though it may grow in another, or be amorphous.", "method": "Plane-wave PAW DFT. rev-vdW-DF2 made the structures and vibrations, from starts that learned potentials proposed, and r²SCAN+rVV10, optB88-vdW and RPBE are single points on those structures. optB88-vdW is close kin to rev-vdW-DF2, so their agreement shows little, and RPBE has no dispersion, so it binds large fragments too weakly. A star marks what is adsorbed. Each fragment is alone in its cell on a clean face, where a film that grows is crowded and rough. Energies are electronic, with no zero-point energy unless they say so. The slab is Al48Cu24, with its lowest 30 atoms held, in a cell of 1.41 nm² by 25 Å, with a dipole correction. Its k-mesh is 2×2 shifted for structures and 3×3 shifted for energies, which are extrapolated from a Gaussian smearing of 0.2 eV. Each energy had a search for lower electronic states. rev-vdW-DF2's also tested for a magnet, and the other methods have spin only where it found one. Free molecules and solids were relaxed in rev-vdW-DF2 too, in cells and meshes of their own, and each method has one cutoff for them and the slab. Atoms count as bonded within 1.22 times the sum of their covalent radii plus 0.1 Å, and hollows of different stacking aren't told apart. Wavenumbers are with the slab held still, so by the reduced mass the stretch of a bond to one of its atoms is too low, by up to about half where that atom is much the lighter.", "search": "The learned potential PET-MAD relaxed 112 starts, which were made by docking it at random sites. It then tried 96 changes to the lowest. Another learned potential relaxed 144 more starts. DFT relaxed 5 of the proposed structures.", "known_errors": ["Against 9 binding energies of H, O and small molecules on Ru, Rh and Ir, derived from measurements, the mean absolute error was 0.33 eV (29% of the mean size) in rev-vdW-DF2, 0.49 (43%) in r²SCAN+rVV10, 0.33 (29%) in optB88-vdW and 0.29 (25%) in RPBE. In rev-vdW-DF2, all of them were too strong. RPBE's error is mostly that of NH₃ and two alkanes, which it binds too weakly or not at all. In rev-vdW-DF2, 7 differences between them of over 0.2 eV (0.61 on average) were 25% off, and 100% had the right sign. So rev-vdW-DF2 missed our pass mark (0.2 eV and 25%, with differences under 50% off and 85% right in sign). Trends between faces are barely tested. No measured case had a halogen, a precursor or a large ligand, or was on Mo or a compound.", "A random 75 early fragments were searched again, about three times as hard and from another seed. In rev-vdW-DF2 that found a state over 0.1 eV lower (3% of a mean formation energy) in 6 of them, by at most 0.8 eV. The larger ones among them had had about 50 to 65 starts on PET-MAD, where later ones have 112."], "first_starts_that_became_something_else_on_PET-MAD": {"[CH]1[CH2][CH2][CH]2[CH2][CH2][CH2][CH]12*": 12, "[CH]1[CH2][CH2][CH2][CH]2[CH2][CH2][CH]12*": 3}, "formation_energy_eV": {"reaction": "8 CH4(g) → cyclo[CH2CH2CH2CHCH2CH2CHCH]* + 9.5 H2(g)", "rev-vdW-DF2": 6.65, "r²SCAN+rVV10": 7.41, "optB88-vdW": 6.52, "RPBE": 8.84, "range": "2.32 eV, 32% of their mean size (0.89 eV without RPBE)", "signs": "agree"}, "in_rev-vdW-DF2": {"bonded": "C to 1 Al", "bonds_to_the_slab_Å": {"C14–Al(s)": [2.03]}, "own_bonds_Å": {"C1–C3": 1.34, "C3–C5": 1.51, "C5–C8": 1.54, "C8–C11": 1.54, "C11–C14": 1.55, "C14–C16": 1.54, "C1–C19": 1.5, "C16–C19": 1.55}, "bader_charge_e": -0.68, "bader_charges_e": {"C1": -0.04, "C3": -0.05, "C5": 0.05, "C8": 0.05, "C11": 0.03, "C14": -0.62, "C16": 0.04, "C19": 0.04}, "work_function_eV": {"clean": 4.6, "with_it": 4.35}, "largest_move_of_a_slab_atom_Å": 0.11, "poses_and_their_eV_above_it_on_the_structures_mesh": [["C to 1 Al", 0.0], ["C to 1 Al", 0.05], ["C to 1 Al", 0.08]], "structure_Å": "C1 0.00 0.00 3.94; H2 -0.36 -1.02 3.73; C3 1.32 0.21 4.05; H4 2.00 -0.64 3.94; C5 1.96 1.55 4.30; H6 2.95 1.39 4.77; H7 1.37 2.13 5.04; C8 2.17 2.43 3.05; H9 2.70 1.85 2.28; H10 2.85 3.26 3.32; C11 0.90 3.04 2.42; H12 0.34 3.61 3.18; H13 1.26 3.80 1.70; C14 -0.05 2.03 1.74; H15 0.53 1.08 1.63; C16 -1.31 1.64 2.54; H17 -1.99 2.51 2.63; H18 -1.87 0.87 1.97; C19 -1.02 1.09 3.96; H20 -1.97 0.73 4.39; H21 -0.68 1.92 4.59; Al(s) -0.66 2.79 -0.04"}, "run_times": ["a search for a fragment's poses with the learned potential PET-MAD (93 atoms): 701 s on 16 vCPUs (AMD EPYC).", "relaxations with a learned potential, and not DFT (93 atoms): 29 s on one shared H100.", "rev-vdW-DF2 relaxation of a slab, 6 runs (72 to 93 atoms): 53 to 232 s each on 16 vCPUs (AMD EPYC, Intel Xeon).", "rev-vdW-DF2 single point on a slab, with a search for lower electronic states, 3 runs (72 to 93 atoms): 18 to 295 s each on 16 vCPUs (AMD EPYC, Intel Xeon).", "r²SCAN+rVV10 single point on a slab, with a search for lower electronic states, 2 runs (72 to 93 atoms): 153 to 322 s each on 16 vCPUs (AMD EPYC, Intel Xeon).", "optB88-vdW single point on a slab, with a search for lower electronic states, 2 runs (72 to 93 atoms): 32 to 45 s each on 16 vCPUs (AMD EPYC, Intel Xeon).", "RPBE single point on a slab, with a search for lower electronic states, 2 runs (72 to 93 atoms): 27 to 28 s each on 16 vCPUs (AMD EPYC).", "rev-vdW-DF2 force constants of an adsorbate by finite differences in the DFT code, 4 runs (93 atoms): 524 to 947 s each on 16 vCPUs (AMD EPYC, Intel Xeon)."]}